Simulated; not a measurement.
{"formula": "Rb2KSn2Cl7", "space_group": "C2/m", "property": "spin–orbit splittings at the band edges", "method": {"name": "r²SCAN with spin–orbit coupling", "program": "dft", "known_error": "In our tests on 11 semiconductors with no atom heavier than tellurium, r²SCAN's split-off energies were typically 5% under the measured ones (in Carrier and Wei, arXiv:cond-mat/0403409), while its gaps are usually too narrow, and its spin splittings have had only one test against measurement (Sakano et al., arXiv:1205.3005)."}, "notes": ["The bands, and so the gap, were made self-consistent with spin–orbit coupling, with no atom moved.", "The crystal has an inversion, which with time reversal keeps every level twofold, so no band's spins are split.", "Coordinates of k are in the reciprocal axes of the conventional cell.", "The remaining notes are on the crystal's structure and ground state.", "The gap of a halide in r²SCAN+rVV10 is typically 25 to 35% too narrow, by our tests.", "With spin–orbit coupling a gap in r²SCAN+rVV10 is usually too narrow, so it needn't be nearer the real one than the gap without."], "caution": "The crystal's structure or ground state is in some doubt; see the notes after the results.", "values": {"r²SCAN_gap_without_the_coupling_eV": 3.02, "r²SCAN_gap_with_the_coupling_eV": 2.88, "valence_top_at": "near k = (0, 0.92, 0)", "conduction_bottom_at": "near k = (0, 0.75, 0)", "valence_spin_splitting_meV": 0, "valence_spin_splitting_coefficient_α_eV_Å": 0, "conduction_spin_splitting_meV": 0, "conduction_spin_splitting_coefficient_α_eV_Å": 0}, "structure": {"cell": {"a": 6.725, "b": 8.865, "c": 14.295, "beta": 107.44}, "sites": [["Rb", "4i", 0.1673, 0, 0.361], ["K", "2a", 0, 0, 0], ["Sn", "4i", 0.3945, 0, 0.7962], ["Cl", "2b", 0, 0.5, 0], ["Cl", "4i", 0.3158, 0, 0.5957], ["Cl", "8j", 0.1885, 0.3088, 0.8121]], "relaxed_in": "r²SCAN+rVV10", "starting_structure": "a calculated one from the Alexandria database"}, "ground_state": {"method": "r²SCAN+rVV10", "program": "dft", "energy_above_hull_meV_per_atom": 76, "magnetic_order": "none"}, "notes_on_the_results": {"notes": ["Without the coupling, neither edge is a threefold level that lies clear of the other bands, so no split-off energy is given.", "The remaining notes are on the crystal's structure and ground state.", "The crystal's relaxation moved far from the starting structure."]}, "run_times": {"this_property": ["r²SCAN single point (12 atoms, 24 k-points): 11 s on 4 vCPUs (Intel Xeon).", "r²SCAN single point (12 atoms, 120 k-points): 15 s on 16 vCPUs (Intel Xeon).", "r²SCAN single point with band energies (12 atoms, 24 k-points, bands at 79 k-points): 14 s on 16 vCPUs (Intel Xeon).", "r²SCAN single point with band energies (12 atoms, 24 k-points, bands at 38 k-points): 25 s on 4 vCPUs (Intel Xeon).", "r²SCAN+SOC single point with band energies (12 atoms, 24 k-points, with a search for the band edges over many further k-points): 21 s on 16 vCPUs (Intel Xeon).", "Together these used 16 vCPU-minutes."]}}